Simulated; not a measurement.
{"formula": "KTl2LuF6", "space_group": "I4/m", "property": "band gap", "method": {"name": "HSE06, without phonons or spin–orbit coupling, but for the values that name the coupling", "program": "dft", "known_error": "In our tests on ten halides of Tl or Pb, HSE06 without spin–orbit coupling missed the measured gap by 0.3 eV on average, either way."}, "notes": ["The change that spin–orbit coupling makes to the gap is from HSE06 made self-consistent with it.", "In our tests on five halides of Tl or Pb, HSE06's gap with the coupling was 0.4 to 1.0 eV narrower than the measured one.", "Coordinates of k are in the reciprocal axes of the conventional cell."], "structure": {"cell": {"a": 6.369, "c": 9.358}, "sites": [["K", "2a", 0, 0, 0], ["Tl", "4d", 0, 0.5, 0.25], ["Lu", "2b", 0, 0, 0.5], ["F", "4e", 0, 0, 0.2724], ["F", "8h", 0.1993, 0.3529, 0]], "relaxed_in": "r²SCAN", "starting_structure": "a calculated one, made by putting other elements into a structure from the Materials Project or the Crystallography Open Database and relaxing it with the learned potential PET-OMat"}, "values": {"band_gap_eV": 5.35, "gap_type": "direct", "valence_top_at": "zone-boundary point k = (0.5, 0.5, 0)", "conduction_bottom_at": "zone-boundary point k = (0.5, 0.5, 0)", "least_direct_gap_eV": 5.35, "band_gap_with_spin_orbit_eV": 5.15, "least_direct_gap_with_spin_orbit_eV": 5.15}, "ground_state": {"method": "r²SCAN", "program": "dft", "energy_above_hull_meV_per_atom": 37, "band_gap_eV": 4.4, "band_gap_with_spin_orbit_eV": 3.75, "magnetic_order": "none"}, "run_times": {"this_property": ["HSE06 single point with band energies, 2 runs (10 atoms, 3×3×3 k-mesh): 9 s (bands at 2 k-points) and 14 s (bands at 5 k-points) on 16 vCPUs (AMD EPYC).", "HSE06+SOC single point with band energies (10 atoms, 3×3×3 k-mesh, bands at 2 k-points): 49 s on 16 vCPUs (Intel Xeon).", "Together these used 19 vCPU-minutes."]}}